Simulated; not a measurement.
{"formula": "Hf3SiO8", "space_group": "P-43m", "property": "band gap", "method": {"name": "HSE06, without phonons or spin–orbit coupling, but for the values that name the coupling", "program": "dft"}, "notes": ["The change that spin–orbit coupling makes to the gap is from HSE06 made self-consistent with it."], "values": {"band_gap_eV": 6.03, "gap_type": "indirect", "valence_top_at": "X", "conduction_bottom_at": "Γ", "least_direct_gap_eV": 6.07, "least_direct_gap_at": "Γ", "band_gap_with_spin_orbit_eV": 6.03, "least_direct_gap_with_spin_orbit_eV": 6.06}, "structure": {"cell": {"a": 4.999}, "sites": [["Hf", "3c", 0, 0.5, 0.5], ["Si", "1a", 0, 0, 0], ["O", "4e", 0.193, 0.193, 0.193], ["O", "4e", 0.6957, 0.6957, 0.6957]], "relaxed_in": "r²SCAN", "starting_structure": "a calculated one from the Alexandria database"}, "ground_state": {"method": "r²SCAN", "program": "dft", "energy_above_hull_meV_per_atom": 69, "band_gap_eV": 4.81, "band_gap_with_spin_orbit_eV": 4.8, "magnetic_order": "none"}, "notes_on_the_results": {"on_the_method": {"known_error": "In our tests on 19 crystals other than halides to which it gave over 6 eV, HSE06 missed the measured gap, mostly an edge of absorption, by 0.65 eV on average, and was usually too narrow."}}, "run_times": {"this_property": ["HSE06 single point with band energies (12 atoms, 54 k-points, bands at 1 k-point): 19 s on 16 vCPUs (AMD EPYC).", "HSE06 single point (12 atoms, 32 k-points): 12 s on 16 vCPUs (AMD EPYC).", "HSE06+SOC single point (12 atoms, 32 k-points): 51 s on 16 vCPUs (AMD EPYC).", "Together these used 22 vCPU-minutes."]}}